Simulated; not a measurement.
{"step": "CH3CNHCH* → CH3CNCH* + H*", "face": "CoSi₂(110)", "about": "Part of a network of reactions for the thermal atomic layer deposition of CoSi2 on itself. The slab was cut from the crystal at rev-vdW-DF2's lattice (a = 5.349 Å), and is 7.6 Å thick, with its lowest 60% of atoms held and Co and Si outermost. In rev-vdW-DF2 its surface energy is 16% above that of the lowest face that was tried, (111), at chemical potentials midway between those of the film's equilibria with its two neighbouring solids. In rev-vdW-DF2's tests of this slab with Cl, CO and an adatom, a finer k-mesh than the energies' moved an energy of adsorption by up to 0.03 eV (1.8%), a wider cell (where the site was the same) by 0.02 eV (1.3%), and more held layers by 0.03 eV (1.8%), where the percentages are of those energies' mean size.", "method": "Plane-wave PAW DFT in our DFT code. rev-vdW-DF2 made the structures and vibrations, from starts that learned potentials proposed, and r²SCAN+rVV10, optB88-vdW and RPBE are single points on those structures. optB88-vdW is close kin to rev-vdW-DF2, so their agreement shows little, and RPBE has no dispersion, so it binds large fragments too weakly. A star marks what is adsorbed. Each fragment is alone in its cell on a clean face, where a film that grows is crowded and rough. Energies are electronic, with no zero-point energy unless they say so. The slab is Co30Si60, with its lowest 54 atoms held, in a cell of 1.21 nm² by 25 Å, with a dipole correction. Its k-mesh is 2×2 shifted for structures and 3×3 shifted for energies, which are extrapolated from a Gaussian smearing of 0.2 eV. Each energy had a search for lower electronic states. rev-vdW-DF2's also tested for a magnet, and the other methods have spin only where it found one. Wavenumbers are with the slab held still, so by the reduced mass the stretch of a bond to one of its atoms is too low, by up to about half where that atom is much the lighter. Reactants and products are each at their lowest found, and apart, from runs that aren't among those timed here. Atoms count as bonded within 1.22 times the sum of their covalent radii plus 0.1 Å, and hollows of different stacking aren't told apart.", "search": "The learned potential PET-MAD began 18 scans and 40 guesses with the bonds half made, and refined the lowest, which it also tried at 24 other places. Another learned potential climbed from 32 copies of the lowest tops. DFT tried 4 of the lowest paths, and a lower one may exist. Moves between sites and conformers are taken to be faster than the step. One calculator jumped between all these structures, which is the likely cause of any warning on its trajectory's energy.", "known_errors": ["Against 15 barriers of small molecules on Ru, Rh, Ir and NiAl, derived from measurements (three are those of functionals that match molecular beams, one of them RPBE), the mean absolute error was 0.41 eV (46% of the mean size) in rev-vdW-DF2, 0.50 (55%) in r²SCAN+rVV10, 0.35 (39%) in optB88-vdW and 0.16 (18%) in RPBE. On average rev-vdW-DF2 put the 7 from the gas 0.56 eV (77%) too low, the 5 splittings on the surface 0.29 eV (31%) too low and the 3 recombinations 0.28 eV (22%) too high. In rev-vdW-DF2, 29 differences between them of over 0.2 eV (0.87 on average) were 58% off, and 86% had the right sign. So rev-vdW-DF2 missed our pass mark (0.2 eV and 25%, with differences under 50% off and 85% right in sign). RPBE met it. Trends between faces are barely tested. No measured case had a halogen, a precursor or a large ligand, or was on Mo or a silicide.", "A random 162 steps were searched again on PET-MAD alone, about three times as hard and from another seed. In rev-vdW-DF2 its top was over 0.1 eV lower (about 14% of a typical barrier) in 24, and that much higher in 11. Only 10 of the lower ones were converged saddles that lead to the products, and those were at most 0.5 eV lower.", "As a test of the program alone, VASP made r²SCAN+rVV10 single points on the same structures for 1099 steps of smaller fragments without spin. Its barriers differed from our DFT code's by a mean 0.004 eV (0.6% of their mean size), and by at most 0.03."], "outcome": "The top is a saddle that was converged on DFT's forces, with a negative curvature along its mode. DFT relaxations from its two sides gave the structures before and after it. Those could stop at 0.05 eV/Å, so either may be a shelf and no true minimum.", "top_above_the_reactants_eV": {"rev-vdW-DF2": 1.31, "r²SCAN+rVV10": 1.49, "optB88-vdW": 1.34, "RPBE": 1.34, "range": "0.18 eV, 13% of their mean size (0.18 eV without RPBE)"}, "reaction_energy_eV": {"rev-vdW-DF2": 0.09, "r²SCAN+rVV10": 0.01, "optB88-vdW": 0.06, "RPBE": 0.03, "range": "0.08 eV, of values near zero (0.08 eV without RPBE)", "signs": "too near zero to tell"}, "rates": {"about": "By transition-state theory, at kT/h over the highest in free energy of the top and the two sides, with no tunnelling, diffusion or count of equivalent paths. Where two fragments meet, a constant is per site, and is to be multiplied by both coverages. The adsorbate's atoms vibrate harmonically on a rigid slab, with imaginary modes and those under 50 cm⁻¹ raised to that, which understates the entropy of what is loosely bound.", "°C": [200, 300, 400], "forward": {"rev-vdW-DF2_zero_point_change_to_the_top_eV": -0.27, "rev-vdW-DF2_prefactor_over_the_top_at_300_°C_per_s": "1.3e+13", "log10_rate_constant_per_s": {"rev-vdW-DF2": [1.9, 4.0, 5.4], "r²SCAN+rVV10": [0.0, 2.4, 4.0], "optB88-vdW": [1.6, 3.7, 5.2], "RPBE": [1.6, 3.7, 5.2], "range": [1.9, 1.6, 1.4], "range_without_RPBE": [1.9, 1.6, 1.4]}}, "backward": {"rev-vdW-DF2_zero_point_change_to_the_top_eV": -0.12, "rev-vdW-DF2_prefactor_over_the_top_at_300_°C_per_s": "1.0e+13", "log10_rate_constant_per_s": {"rev-vdW-DF2": [1.2, 3.3, 4.8], "r²SCAN+rVV10": [-1.6, 1.1, 2.9], "optB88-vdW": [0.6, 2.9, 4.4], "RPBE": [0.3, 2.6, 4.2], "range": [2.8, 2.2, 1.9], "range_without_RPBE": [2.8, 2.2, 1.9]}}}, "in_rev-vdW-DF2": {"apart": {"CH3CNHCH*": "C to 1 Co and 1 Si (×2); N to 1 Co", "CH3CNCH*": "C to 1 Co and 1 Si (×2); N to 1 Co", "H*": "H to 1 Co and 1 Si"}, "along_the_path": {"before": {"eV_against_the_top_on_the_structures_mesh": -1.21, "parting_N3–H4_Å": 1.02, "bonded": "C to 1 Co and 1 Si; C to 2 Si"}, "top": {"eV_against_the_top_on_the_structures_mesh": 0.0, "parting_N3–H4_Å": 1.5, "bonded": "C to 1 Co and 1 Si; C to 2 Si"}, "after": {"eV_against_the_top_on_the_structures_mesh": -0.51, "parting_N3–H4_Å": 2.65, "bonded": "C to 1 Co; H to 1 Co and 1 Si; C to 2 Si"}}, "at_the_top": {"bonds_to_the_slab_Å": {"C1–Co(s)": [1.98], "C1–Si(s)": [2.16], "C5–Si(s)": [1.93, 1.95]}, "own_bonds_Å": {"C1–H2": 1.12, "C1–N3": 1.34, "N3–C5": 1.44, "C5–C6": 1.53, "C6–H7": 1.1, "C6–H8": 1.1, "C6–H9": 1.1}, "bader_charge_e": -1.67, "bader_charges_e": {"C1": 0.03, "H2": 0.04, "N3": -1.0, "H4": 0.0, "C5": -0.81, "C6": 0.03, "H7": 0.0, "H8": 0.01, "H9": 0.01}, "work_function_eV": {"clean": 5.09, "with_it": 4.89}, "d_band_centre_of_the_bonded_atoms_when_clean_eV": -1.17, "largest_move_of_a_slab_atom_Å": 0.13, "wavenumbers_cm-1": "1208i 142 155 227 251 265 346 382 464 557 599 640 826 831 891 1016 1048 1062 1210 1282 1343 1414 1431 2805 2920 2987 3002", "structure_Å": "C1 0.00 0.00 1.41; H2 0.23 -0.85 2.10; N3 0.81 1.04 1.66; H4 2.20 0.87 1.13; C5 0.42 2.37 1.29; C6 0.20 3.23 2.53; H7 -0.06 4.26 2.24; H8 -0.62 2.82 3.15; H9 1.11 3.26 3.15; Co(s) -1.48 -0.06 0.10; Si(s) 0.31 -1.48 -0.13; Si(s) -0.99 2.22 -0.03; Si(s) 1.68 3.08 -0.02"}}, "run_times": ["a search for a fragment's poses with the learned potential PET-MAD (99 atoms): 926 s on 16 vCPUs (Intel Xeon).", "a search for a step's saddles with the learned potential PET-MAD (99 atoms): 877 s on 16 vCPUs (Intel Xeon).", "rev-vdW-DF2 search for a saddle and its ends in our DFT code, with the learned potential PET-MAD choosing the steps, 2 runs (99 atoms): 938 to 1,587 s each on 16 vCPUs (Intel Xeon).", "rev-vdW-DF2 relaxation of a slab in our DFT code (90 atoms): 25 s on 16 vCPUs (AMD EPYC).", "rev-vdW-DF2 single point on a slab in our DFT code, with a search for lower electronic states, 3 runs (90 to 99 atoms): 59 to 725 s each on 16 vCPUs (AMD EPYC, Intel Xeon).", "r²SCAN+rVV10 single point on a slab in our DFT code, with a search for lower electronic states, 2 runs (90 to 99 atoms): 132 to 539 s each on 16 vCPUs (AMD EPYC, Intel Xeon).", "optB88-vdW single point on a slab in our DFT code, with a search for lower electronic states, 2 runs (90 to 99 atoms): 154 to 180 s each on 16 vCPUs (Intel Xeon).", "RPBE single point on a slab in our DFT code, with a search for lower electronic states, 2 runs (90 to 99 atoms): 38 to 47 s each on 16 vCPUs (AMD EPYC).", "searches for saddles and their ends with a learned potential, and not DFT (99 atoms): 20 s on one shared H100.", "rev-vdW-DF2 force constants of an adsorbate by finite differences in our DFT code, 2 runs (99 atoms): 568 to 663 s each on 16 vCPUs (Intel Xeon)."]}